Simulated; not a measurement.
{"formula": "BaCeZn2Si2", "space_group": "P-3m1", "property": "plasma frequency and Fermi velocity", "method": {"name": "r²SCAN", "program": "The DFT code and BoltzTraP2 26.3.1", "known_error": "In our tests on 28 metals, its plasma frequencies missed the measured ones by 13% in the median and were mostly too high, most of all in the magnets Fe and FeSn, at 1.7 and 2.6 times the measured."}, "notes": ["BoltzTraP2 interpolated the bands from 5926 irreducible k-points. The sums over the Fermi surface are at 300 K, without spin–orbit coupling, averaged over magnetic domains. The plasma frequency is Drude's, unscreened. All electrons are taken to have one mean free path λ, which isn't calculated. Correlations that make electrons heavier are left out.", "These are the figures of the magnetic order that is given, and can change much with that order.", "Where Ce's 4f states lie at the Fermi level, their correlation can make the real velocity and plasma frequency far lower.", "The remaining notes are on the crystal's structure and ground state.", "r²SCAN leaves the 4f electron of trivalent Ce at the Fermi level, which can make an insulator a metal. A partly filled 4f shell has several states in r²SCAN, and a calculation can end in one that is up to 0.1 eV per atom above the lowest.", "r²SCAN can give a metal moments that are too large, or that the real one lacks, and can choose the wrong order."], "caution": "The crystal's structure or ground state is in some doubt; see the notes after the results.", "structure": {"cell": {"a": 4.251, "c": 9.236}, "sites": [["Ba", "1a", 0, 0, 0], ["Ce", "1b", 0, 0, 0.5], ["Zn", "2d", "1/3", "2/3", 0.2786], ["Si", "2d", "1/3", "2/3", 0.7229]], "relaxed_in": "r²SCAN", "starting_structure": "a calculated one from the Open Quantum Materials Database"}, "values": {"plasma_frequency_eV": 1.85, "rms_fermi_velocity_1e5_m_per_s": 2.16, "resistivity_times_mean_free_path_1e-16_ohm_m2": 34.8, "lowest_plasma_frequency_eV": 0.97, "highest_plasma_frequency_eV": 2.15, "resistivity_times_mean_free_path_along_best_axis_1e-16_ohm_m2": 26.6, "resistivity_times_mean_free_path_along_worst_axis_1e-16_ohm_m2": 92.3}, "ground_state": {"method": "r²SCAN", "program": "dft", "energy_above_hull_meV_per_atom": 0, "magnetic_order": "antiferromagnetic", "kind_of_order_is_decided_in_this_method": false}, "notes_on_the_results": {"notes": ["The plasma frequency is 2.15 eV in the ab plane and 0.97 along c, with a root mean square of 1.85. On their own k-mesh, these sums have 0.67 states per eV and atom at the Fermi level.", "The resistivity times λ is 26.6 × 10⁻¹⁶ Ω m² in the ab plane and 92.3 along c, with a harmonic mean of 34.8.", "The remaining notes are on the crystal's structure and ground state.", "The magnetic order is undecided, since the lowest states are too close to rank with confidence."]}, "run_times": {"this_property": ["r²SCAN single point with band energies, 24 runs (24 atoms, 216 k-points, spin-polarised): from 2.5 min (bands at 114 k-points) to 21 min (bands at 593 k-points) on 16 vCPUs (Intel Xeon), summing to 2.4 h.", "BoltzTraP2, band interpolation and Boltzmann transport, 5 runs (24 atoms, 22 bands): from 3 s (280 irreducible k-points) to 31 s (2,031 irreducible k-points) on 4 vCPUs (AMD EPYC), summing to 48 s.", "BoltzTraP2, band interpolation and Boltzmann transport (24 atoms, 22 bands, 5,926 irreducible k-points): 83 s on 32 vCPUs (AMD EPYC).", "Together these used 39 vCPU-hours."]}}